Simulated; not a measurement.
{"material": "amorphous SiO₂/largely crystalline HfO₂ with an oxide layer of 75% Sm and 25% Ga", "family": "dipole layers between amorphous silica and largely crystalline hafnia", "design": {"dopant": "Sm", "codopant": "Ga", "share": 25}, "added_cations_1e14_per_cm2": {"Ga": 1.81, "Sm": 5.44}, "method": "Learned potentials made this structure. NEP89 quenched the two films, and PET-MAD relaxed them, and then, with every mass set to 25 u, melted the middle of the stack at 5000 K, held it at 3200 K for 4.5 ps, cooled it to 1400 K in 9 ps and then to 100 K, and relaxed it. r²SCAN in our DFT code at 500 eV (PAW, Γ point, dipole correction) then relaxed it for up to 12 steps, towards 0.12 eV/Å. Atoms tagged 0 stayed where the potentials put them, and those tagged 2 moved as one body. The undoped stacks' and crystalline oxides' values were calculated beforehand in our DFT code, with the same PAW files. A threshold shift is the vacuum step of a blank, which is the same stack with a layer of HfO₂, less this stack's. The learned potential is poor for open 4f shells, so it melted Y in place of Sm, and only the DFT relaxation tells the two apart. There Sm is trivalent, with its 4f electrons held in the core, so their levels are left out of the gap.", "check_against_measurements": "This method missed its check: for six elements, differences between mean shifts were 0.32 V off, where 0.25 was allowed and predicting no change gives 0.44. That supports a large change's direction, and not its size. The other quantities are unchecked. No measured shift was compared for Ga. No measured shift was compared for Sm.", "limits": "There is no silicon channel, gate metal or fixed charge, and the layer was put at the interface by hand. The potentials have no explicit long-range electrostatics. PET-MAD's energies favour large dipoles more than r²SCAN's do, so it probably exaggerates differences between layers. The slab's free faces can set its gap. The melt's height is fixed by an assumed volume for each oxide, which the added thickness mostly repeats.", "note": "This is one small glass. Its step scatters from glass to glass by 0.6 to 1.2 V, depending on the layer, so only the mean of many is a prediction. A state's shares are as our DFT code divides it among the atoms, and another division would give other shares.", "caution": "Some of these results are doubtful; see the notes after them.", "zero_of_the_shifts": "The blank only adds HfO₂ to HfO₂, which should shift nothing, yet its vacuum step lies 0.26 ± 0.05 V from that of the stack with no layer, for an unknown cause. So the zero of these shifts is unsure by about that much, and those from the blank were mostly more negative than the measured ones.", "threshold_shift_of_all_cells_V": {"mean": -0.354, "standard_error": 0.072, "cells": 126, "mean_from_the_stack_with_no_layer": -0.102}, "r2SCAN": {"vacuum_step_hafnia_less_silica_eV": -1.642, "slab_gap_eV": 4.151, "highest_filled_state_shares": {"O": 0.95, "Si": 0.02, "Hf": 0.02, "Sm": 0.02, "Ga": 0.0}, "lowest_empty_state_shares": {"O": 0.39, "Si": 0.0, "Hf": 0.61, "Sm": 0.0, "Ga": 0.0}, "threshold_shift_V": 0.098, "largest_force_left_eV_per_angstrom": 0.05, "dopants": {"Ga": {"effective_coordination_number": 3.87, "oxygen_bond_angstrom": 1.84, "share_of_its_oxygens_on_Si": 0.25, "share_of_its_oxygens_on_Hf": 0.62}, "Sm": {"effective_coordination_number": 5.55, "oxygen_bond_angstrom": 2.314, "share_of_its_oxygens_on_Si": 0.57, "share_of_its_oxygens_on_Hf": 0.5}}, "Si_O_Si_bridges": 40, "oxygens_on_one_Si": 16, "O_O_bonds": 0}, "structure_from_the_learned_potentials": {"cell_angstrom": [10.5, 10.5, 29.0], "elements": "O Si Si Si O O O Si O O O O O O O Si O O Si Si O O Si O O Si O O Si O Si O Si O Si O O O Si O O O O O Si Si O O O Si O O O O Si O O Si O O O O O Si O Si O Si Si Si O O O O O Hf O Hf O O Hf Hf Hf Hf Hf O O O Hf O O O O Hf O Hf O O O O O O O O O O O O O Hf O Hf Hf O Hf Hf O O O O Hf Hf O O O Hf O O Hf O Hf Hf Hf O O O Hf O O O O Hf O O O O O Sm Sm O Sm O O Sm Sm Ga O O Ga O O Sm O O", "tags": "11101010011010101100010010001110100001111110111101101010100001010011101011112111111121212122222122121222122212212221111121112221112222112212212111111111111111111111", "positions_angstrom": [[3.117, 8.598, 12.733], [6.593, 9.265, 10.579], [1.213, 4.504, 11.156], [6.634, 8.382, 7.487], [6.185, 2.039, 13.27], [3.826, 2.789, 8.802], [7.781, 8.457, 11.345], [9.465, 2.589, 8.255], [0.504, 2.255, 7.791], [7.971, 6.428, 13.254], [1.027, 5.521, 9.912], [0.215, 10.23, 7.748], [5.222, 8.653, 11.26], [9.564, 5.928, 6.067], [6.579, 0.32, 11.128], [0.152, 10.073, 6.113], [3.051, 3.455, 13.898], [7.671, 3.539, 11.102], [8.408, 1.641, 5.818], [4.251, 2.934, 7.262], [5.741, 6.997, 7.489], [4.663, 0.038, 13.027], [5.97, 5.375, 7.41], [7.142, 5.053, 6.346], [6.811, 6.028, 11.075], [5.689, 0.572, 6.08], [8.088, 7.968, 6.944], [10.138, 7.206, 8.378], [9.119, 2.726, 11.248], [2.452, 3.533, 10.868], [6.548, 4.558, 10.454], [8.391, 1.663, 7.453], [3.902, 3.045, 10.396], [6.766, 9.087, 8.929], [2.854, 0.858, 6.126], [1.548, 0.157, 5.454], [4.211, 0.313, 5.41], [1.327, 0.845, 9.931], [0.181, 6.932, 9.902], [10.451, 0.828, 14.787], [5.048, 4.107, 10.861], [9.929, 7.488, 14.609], [9.443, 6.546, 10.947], [4.683, 4.481, 6.963], [8.761, 6.405, 14.723], [4.692, 8.916, 12.817], [5.66, 8.346, 13.999], [9.271, 2.126, 9.769], [3.076, 2.492, 6.201], [6.161, 2.499, 14.881], [1.525, 5.419, 15.07], [6.43, 4.784, 8.846], [1.057, 8.064, 10.618], [9.149, 4.119, 7.858], [8.05, 6.891, 11.664], [2.651, 0.53, 7.736], [1.568, 5.331, 12.533], [9.586, 7.378, 6.844], [9.504, 0.503, 5.419], [8.792, 3.213, 5.419], [6.974, 1.133, 5.229], [4.356, 1.69, 11.166], [6.045, 9.573, 6.574], [5.527, 1.098, 12.144], [5.433, 1.809, 7.117], [8.686, 4.574, 6.364], [9.334, 1.54, 12.357], [0.019, 0.698, 13.177], [2.539, 4.932, 13.884], [1.196, 0.878, 8.37], [6.128, 4.088, 14.901], [10.424, 8.464, 5.947], [6.492, 2.313, 18.163], [4.925, 7.116, 16.317], [10.088, 0.053, 17.671], [6.365, 8.822, 16.126], [10.058, 1.29, 21.956], [2.944, 3.745, 19.627], [4.763, 7.854, 20.041], [8.394, 5.047, 19.574], [4.85, 1.204, 17.591], [9.974, 3.839, 19.586], [10.013, 9.321, 19.503], [6.633, 9.355, 19.578], [6.558, 5.069, 23.344], [9.711, 2.501, 18.049], [4.81, 9.021, 23.709], [3.169, 2.266, 18.232], [4.81, 7.653, 22.238], [1.242, 2.562, 19.93], [3.054, 3.819, 21.758], [6.558, 6.537, 21.95], [10.062, 3.818, 21.761], [10.058, 5.068, 23.347], [3.056, 1.29, 21.953], [8.191, 1.05, 17.351], [4.805, 3.772, 23.709], [1.311, 9.018, 23.71], [6.102, 5.303, 18.511], [10.057, 6.538, 21.954], [2.18, 0.284, 16.705], [1.31, 3.771, 23.721], [1.307, 0.96, 23.771], [8.308, 0.964, 23.77], [10.229, 7.879, 18.044], [8.305, 6.216, 23.768], [6.565, 3.816, 21.761], [4.809, 0.962, 23.763], [3.191, 5.426, 18.443], [4.809, 2.403, 22.237], [6.566, 9.066, 21.755], [1.099, 1.506, 17.975], [1.308, 7.652, 22.235], [1.307, 6.214, 23.768], [8.309, 7.655, 22.236], [1.347, 6.52, 18.599], [4.797, 3.077, 20.163], [6.511, 10.397, 17.701], [1.204, 5.087, 19.955], [1.318, 7.868, 20.133], [10.058, 10.315, 23.341], [3.027, 9.298, 19.73], [8.145, 9.724, 16.009], [7.432, 1.863, 15.69], [3.06, 6.538, 21.954], [6.561, 10.318, 23.34], [10.06, 9.067, 21.754], [6.562, 7.98, 18.062], [6.703, 3.703, 19.623], [8.309, 7.97, 20.026], [1.308, 2.405, 22.245], [8.31, 2.407, 22.242], [3.057, 10.314, 23.34], [8.313, 3.772, 23.719], [8.342, 2.641, 20.223], [2.902, 8.072, 18.049], [3.057, 5.067, 23.345], [6.562, 1.289, 21.95], [8.306, 10.46, 19.458], [4.81, 6.215, 23.771], [8.312, 9.021, 23.711], [4.789, 6.716, 18.238], [3.058, 9.066, 21.753], [10.458, 5.228, 17.737], [7.588, 6.919, 15.777], [1.791, 8.412, 15.327], [4.615, 9.858, 16.357], [1.906, 9.968, 11.354], [10.305, 9.375, 15.783], [1.374, 10.399, 19.476], [8.321, 6.566, 18.122], [4.623, 10.438, 19.358], [0.178, 9.596, 12.808], [1.361, 7.491, 13.435], [5.63, 6.057, 14.486], [0.29, 4.427, 16.037], [1.542, 1.206, 12.821], [1.203, 2.854, 16.338], [2.99, 9.082, 16.427], [4.785, 1.914, 15.657], [10.32, 3.772, 11.497], [2.415, 1.691, 14.833], [3.621, 6.108, 13.772], [9.234, 4.943, 15.201]]}, "structure_after_r2SCAN": {"cell_angstrom": [10.5, 10.5, 29.0], "elements": "O Si Si Si O O O Si O O O O O O O Si O O Si Si O O Si O O Si O O Si O Si O Si O Si O O O Si O O O O O Si Si O O O Si O O O O Si O O Si O O O O O Si O Si O Si Si Si O O O O O Hf O Hf O O Hf Hf Hf Hf Hf O O O Hf O O O O Hf O Hf O O O O O O O O O O O O O Hf O Hf Hf O Hf Hf O O O O Hf Hf O O O Hf O O Hf O Hf Hf Hf O O O Hf O O O O Hf O O O O O Sm Sm O Sm O O Sm Sm Ga O O Ga O O Sm O O", "tags": "11101010011010101100010010001110100001111110111101101010100001010011101011112111111121212122222122121222122212212221111121112221112222112212212111111111111111111111", "positions_angstrom": [[3.104, 8.603, 12.707], [6.562, 9.311, 10.55], [1.104, 4.446, 11.1], [6.634, 8.382, 7.487], [6.112, 2.111, 13.191], [3.826, 2.789, 8.802], [7.719, 8.497, 11.353], [9.465, 2.589, 8.255], [0.504, 2.255, 7.791], [7.835, 6.363, 13.137], [0.969, 5.51, 9.893], [0.215, 10.23, 7.748], [5.158, 8.728, 11.176], [9.564, 5.928, 6.067], [6.538, 0.368, 11.09], [0.152, 10.073, 6.113], [3.038, 3.497, 13.881], [7.556, 3.565, 11.087], [8.408, 1.641, 5.818], [4.251, 2.934, 7.262], [5.741, 6.997, 7.489], [4.58, 0.098, 12.955], [5.97, 5.375, 7.41], [7.142, 5.053, 6.346], [6.724, 6.099, 10.976], [5.689, 0.572, 6.08], [8.088, 7.968, 6.944], [10.138, 7.206, 8.378], [8.98, 2.727, 11.198], [2.373, 3.52, 10.811], [6.466, 4.596, 10.438], [8.391, 1.663, 7.453], [3.843, 3.087, 10.377], [6.766, 9.087, 8.929], [2.854, 0.858, 6.126], [1.548, 0.157, 5.454], [4.211, 0.313, 5.41], [1.289, 0.96, 9.916], [0.153, 6.927, 9.893], [10.308, 0.886, 14.702], [4.955, 4.182, 10.856], [9.77, 7.436, 14.461], [9.398, 6.591, 10.936], [4.683, 4.481, 6.963], [8.596, 6.378, 14.609], [4.644, 8.978, 12.737], [5.643, 8.414, 13.876], [9.168, 2.102, 9.741], [3.076, 2.492, 6.201], [6.1, 2.528, 14.81], [1.37, 5.354, 15.062], [6.43, 4.784, 8.846], [1.047, 8.032, 10.636], [9.149, 4.119, 7.858], [7.973, 6.919, 11.6], [2.651, 0.53, 7.736], [1.368, 5.191, 12.523], [9.586, 7.378, 6.844], [9.504, 0.503, 5.419], [8.792, 3.213, 5.419], [6.974, 1.133, 5.229], [4.296, 1.725, 11.124], [6.045, 9.573, 6.574], [5.476, 1.147, 12.087], [5.433, 1.809, 7.117], [8.686, 4.574, 6.364], [9.163, 1.568, 12.32], [-0.125, 0.755, 13.103], [2.368, 4.91, 13.862], [1.196, 0.878, 8.37], [6.091, 4.111, 14.895], [10.424, 8.464, 5.947], [6.319, 2.322, 17.99], [4.695, 7.152, 16.124], [9.874, 0.051, 17.595], [6.186, 8.858, 15.963], [9.818, 1.286, 21.753], [2.725, 3.73, 19.424], [4.523, 7.824, 19.86], [8.165, 5.028, 19.448], [4.689, 1.221, 17.481], [9.754, 3.839, 19.4], [9.798, 9.304, 19.337], [6.404, 9.348, 19.402], [6.318, 5.065, 23.141], [9.517, 2.505, 17.864], [4.57, 9.017, 23.506], [2.955, 2.224, 18.052], [4.57, 7.649, 22.035], [1.017, 2.559, 19.748], [2.814, 3.815, 21.555], [6.318, 6.533, 21.747], [9.822, 3.814, 21.558], [9.818, 5.064, 23.144], [2.816, 1.286, 21.75], [8.018, 1.034, 17.236], [4.565, 3.768, 23.506], [1.071, 9.014, 23.507], [5.887, 5.296, 18.308], [9.817, 6.534, 21.751], [1.905, 0.142, 16.624], [1.07, 3.767, 23.518], [1.067, 0.956, 23.568], [8.068, 0.96, 23.567], [10.067, 7.881, 17.859], [8.065, 6.212, 23.565], [6.325, 3.812, 21.558], [4.569, 0.958, 23.56], [2.986, 5.402, 18.262], [4.569, 2.399, 22.034], [6.326, 9.062, 21.552], [0.891, 1.469, 17.844], [1.068, 7.648, 22.033], [1.067, 6.21, 23.565], [8.069, 7.651, 22.033], [1.15, 6.491, 18.417], [4.571, 3.058, 19.954], [6.302, 10.408, 17.55], [0.998, 5.082, 19.79], [1.105, 7.847, 19.941], [9.818, 10.311, 23.138], [2.8, 9.283, 19.534], [7.972, 9.711, 15.93], [7.374, 1.852, 15.55], [2.82, 6.534, 21.751], [6.32, 10.314, 23.137], [9.82, 9.063, 21.551], [6.3, 7.992, 17.886], [6.486, 3.714, 19.44], [8.085, 7.963, 19.837], [1.067, 2.401, 22.042], [8.07, 2.403, 22.04], [2.817, 10.31, 23.137], [8.073, 3.768, 23.517], [8.112, 2.621, 20.017], [2.704, 8.035, 17.873], [2.817, 5.063, 23.142], [6.322, 1.285, 21.748], [8.078, 10.44, 19.319], [4.57, 6.211, 23.568], [8.072, 9.017, 23.508], [4.574, 6.71, 18.044], [2.817, 9.062, 21.55], [10.24, 5.188, 17.612], [7.399, 6.937, 15.606], [1.692, 8.346, 15.129], [4.416, 9.911, 16.157], [1.935, 10.051, 11.329], [10.21, 9.352, 15.664], [1.156, 10.39, 19.377], [8.108, 6.538, 17.898], [4.413, 10.415, 19.205], [0.072, 9.666, 12.72], [1.202, 7.451, 13.179], [5.45, 6.034, 14.26], [0.086, 4.351, 15.933], [1.383, 1.306, 12.733], [1.05, 2.819, 16.24], [2.865, 9.009, 16.242], [4.73, 1.933, 15.563], [10.193, 3.755, 11.391], [2.366, 1.638, 14.754], [3.357, 6.148, 13.639], [9.04, 4.923, 15.124]]}, "notes_on_the_results": {"known_limit": "Where our DFT code holds a lanthanide's 4f shell in the core, it uses pslibrary's PAW files with an added f projector. That projector was set by agreement with VASP, so a repeat in VASP isn't wholly independent. "}, "run_times": ["melt and quench of 2 cells with the learned potential PET-MAD, 64 runs (164 atoms): 3,313 to 5,301 s each on 4 vCPUs (AMD EPYC, Intel Xeon).", "r²SCAN relaxation in our DFT code, 128 runs (164 atoms): 157 to 1,051 s each on 16 vCPUs (AMD EPYC, Intel Xeon).", "HSE06 single point in our DFT code, 4 runs (164 atoms): 526 to 1,251 s each on 16 vCPUs (AMD EPYC, Intel Xeon)."]}